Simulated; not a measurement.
{"formula": "CrRh2O6", "space_group": "P4_2/mnm", "property": "magnetic ordering temperature, exchange couplings and magnons", "method": {"name": "r²SCAN linear response, with a classical Monte Carlo", "program": "The DFT code and UppASD 6.0.2", "known_error": "For each of ten metals of 3d elements in our tests, it gave too high an ordering temperature, by a factor of up to two, and for SrFeO₃ by four."}, "notes": ["The spins are turned slightly, with all the electrons free to relax, and the energy is mapped on E = −Σ J e·e over pairs of unit vectors, so a positive J favours parallel spins.", "The response is on a k-mesh of 486 points, with 192 empty bands and a smearing of 0.1 eV.", "The Curie–Weiss temperature is much rougher than an ordering temperature, and can have the wrong sign where couplings compete.", "A coupling's neighbours are the number of such pairs that an atom of its first site has, on average.", "An element's sites are numbered as they come in the structure.", "The remaining notes are on the crystal's structure and ground state.", "Without a U, r²SCAN can turn an insulating oxide or halide with moments into a metal.", "r²SCAN can give a metal moments that are too large, or that the real one lacks, and can choose the wrong order."], "caution": "Some of these results are doubtful; see the notes after them.", "values": {"curie_temperature_K": 250, "mean_field_temperature_K": 333, "curie_weiss_temperature_K": 333, "model_keeps_the_order": true, "magnon_bandwidth_meV": 134, "mean_spins_within_spheres_μB": {"Cr": 1.76}, "chief_couplings": [{"pair": "Cr–Cr", "distance_Å": 4.47, "neighbours": 4, "J_meV": 9.4}, {"pair": "Cr–Cr", "distance_Å": 5.53, "neighbours": 8, "J_meV": 6.0}, {"pair": "Cr–Cr", "distance_Å": 6.32, "neighbours": 2, "J_meV": 6.3}, {"pair": "Cr–Cr", "distance_Å": 6.32, "neighbours": 2, "J_meV": 1.0}, {"pair": "Cr–Cr", "distance_Å": 8.4, "neighbours": 16, "J_meV": -0.7}, {"pair": "Cr–Cr", "distance_Å": 9.99, "neighbours": 4, "J_meV": 0.6}, {"pair": "Cr–Cr", "distance_Å": 9.99, "neighbours": 4, "J_meV": 0.2}, {"pair": "Cr–Cr", "distance_Å": 10.51, "neighbours": 8, "J_meV": -1.3}, {"pair": "Cr–Cr", "distance_Å": 12.64, "neighbours": 2, "J_meV": 0.7}, {"pair": "Cr–Cr", "distance_Å": 12.64, "neighbours": 2, "J_meV": 0.2}]}, "structure": {"cell": {"a": 4.468, "c": 9.085}, "sites": [["Cr", "2a", 0, 0, 0], ["Rh", "4e", 0, 0, 0.3324], ["O", "4f", 0.2996, 0.2996, 0], ["O", "8j", 0.3076, 0.3076, 0.3383]], "relaxed_in": "r²SCAN", "starting_structure": "a guess, made by putting other elements into another crystal's structure, and relaxing or resizing it with learned potentials"}, "ground_state": {"method": "r²SCAN", "program": "dft", "energy_above_hull_meV_per_atom": 0, "magnetic_order": "ferrimagnetic"}, "notes_on_the_results": {"notes": ["An oxide or a halide without a gap is often a false metal, whose couplings can be far from the real crystal's.", "In this calculation it is a metal. The moments on Rh (0.41 μB), O1 (0.16 μB) and O2 (0.15 μB) count as induced, and not as spins.", "All of one atom's couplings add up to: Cr +86.0 meV. The model fades them out between 7 and 14 Å, and each sum is of the faded ones, though the chief couplings are given whole.", "In the model this order is stable against every small turn, so no spiral, canting or other order lies lower.", "The magnons are from linear spin-wave theory without anisotropy, and the stiffness D of ħω = Dq² is 3700 meV Å². That is an exchange stiffness A of 2.4 pJ/m. The stiffness is for the crystal's own net moment, which is 0.08 times the sum of the model's spins. With the two so far apart, neither stiffness is given as a value. The higher magnons would be broadened by the electrons' spin flips.", "The remaining notes are on the crystal's structure and ground state.", "The ground state leaves out spin–orbit coupling, which is strong on Rh, and can change or remove the moments, and with them the order and any gap."]}, "run_times": {"this_property": ["r²SCAN single point (18 atoms, 72 k-points, spin-polarised, light settings): 8 s on 4 vCPUs (AMD EPYC).", "r²SCAN single point with exchange couplings (18 atoms, 486 k-points, spin-polarised): 18 min on 16 vCPUs (AMD EPYC).", "UppASD, classical Heisenberg Monte Carlo temperature scan with the model's ground state and spin waves (2 spins and 142 couplings per cell, supercells of some thousands of spins): 29 s on 16 vCPUs (AMD EPYC).", "Together these used 4.9 vCPU-hours."]}}